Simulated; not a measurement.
{"formula": "HfTa2Se6", "space_group": "C2/m", "property": "band gap", "method": {"name": "HSE06, without phonons or spin–orbit coupling", "program": "dft", "known_error": "In our tests HSE06 closed several narrow gaps, of up to 0.3 eV, and an optical one of 0.75 eV. A zero can also be false where the real crystal has a lower symmetry."}, "notes": ["The calculation keeps the crystal's symmetry, so it could miss a gap that needs orbitals or charges to order, or atoms to pair."], "structure": {"cell": {"a": 13.954, "b": 3.566, "c": 8.814, "beta": 109.02}, "sites": [["Hf", "2a", 0, 0, 0], ["Ta", "4i", 0.3271, 0, 0.6555], ["Se", "4i", 0.0311, 0, 0.3143], ["Se", "4i", 0.3105, 0, 0.3565], ["Se", "4i", 0.3554, 0, 0.9669]], "relaxed_in": "r²SCAN+rVV10", "starting_structure": "a calculated one, made by putting other elements into a structure from the Materials Project or the Crystallography Open Database and relaxing it with the learned potential PET-OMat"}, "values": {"band_gap_eV": 0.0, "band_gap_with_spin_orbit_eV": null}, "ground_state": {"method": "r²SCAN+rVV10", "program": "dft", "energy_above_hull_meV_per_atom": 41, "band_gap_eV": 0.0, "band_gap_with_spin_orbit_eV": 0.0, "magnetic_order": "none"}, "notes_on_the_results": {"notes": ["HSE06 with spin–orbit coupling wasn't run, since so plain a metal would have no gap with it either."]}, "run_times": {"this_property": ["HSE06 single point with band energies (9 atoms, 81 k-points, bands at 6 k-points): 41 s on 16 vCPUs (AMD EPYC).", "HSE06 single point (9 atoms, 81 k-points): 28 s on 16 vCPUs (AMD EPYC).", "Together these used 18 vCPU-minutes."]}}